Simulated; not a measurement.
{"formula": "CaZrIrO6", "space_group": "P-31c", "property": "effective masses", "method": {"name": "r²SCAN without spin–orbit coupling or phonons, as the bare bands' conductivity masses, averaged over each edge's carriers at 300 K", "program": "The DFT code and BoltzTraP2 26.3.1"}, "notes": ["A carrier's mass is the harmonic mean over directions.", "The distance to the next band is the least at one k-point, among the states within 0.1 eV of the edge.", "The masses are averaged over magnetic domains.", "Spin–orbit coupling on its heavy atoms can change the masses markedly.", "The moments are held in their order, which a real crystal may have lost at 300 K. Another order, even of nearly the same energy, can halve or double a heavy mass.", "The remaining notes are on the crystal's structure and ground state.", "With spin–orbit coupling a gap in r²SCAN is usually too narrow, so it needn't be nearer the real one than the gap without.", "The magnetic orders were compared without spin–orbit coupling, which is strong on Ir, and can change which is lowest.", "r²SCAN can choose the wrong magnetic order, or give one to a crystal that really has none."], "caution": "Some of these results are doubtful; see the notes after them.", "values": {"electron_mass_mₑ": 5.4, "electron_masses_by_direction_mₑ": {"in the ab plane": 4.8, "along c": 7.3}, "electron_density_of_states_mass_mₑ": 5.4, "effective_density_of_conduction_states_at_300_K_per_cm3": 3.2e+20, "distance_to_the_next_conduction_band_of_its_spin_eV": 0.0, "hole_mass_mₑ": 5.4, "hole_masses_by_direction_mₑ": {"in the ab plane": 4.7, "along c": 7.3}, "hole_density_of_states_mass_mₑ": 5.2, "effective_density_of_valence_states_at_300_K_per_cm3": 2.9e+20, "distance_to_the_next_valence_band_of_its_spin_eV": 0.0}, "structure": {"cell": {"a": 5.322, "c": 9.85}, "sites": [["Ca", "2b", 0, 0, 0], ["Zr", "2c", "1/3", "2/3", 0.25], ["Ir", "2d", "2/3", "1/3", 0.25], ["O", "12i", 0.0233, 0.3744, 0.6409]], "relaxed_in": "r²SCAN", "starting_structure": "a calculated one from the Alexandria database"}, "ground_state": {"method": "r²SCAN", "program": "dft", "energy_above_hull_meV_per_atom": 75, "magnetic_order": "antiferromagnetic", "kind_of_order_is_decided_in_this_method": false}, "notes_on_the_results": {"notes": ["The gap of these bands, 0.85 eV, is well under HSE06's, 2.03, so their edges may be other states than the real ones, or have other shapes.", "The magnetic cell is twice as large as the crystal's primitive cell. That folds the bands, so the next band can be the same one, brought from another wavevector.", "The remaining notes are on the crystal's structure and ground state.", "The magnetic order is undecided, since the states that were compared may fill their orbitals differently.", "The ground state's band edges weren't searched for again with spin–orbit coupling, so its gap with that may be too wide.", "Without a U, the gap in r²SCAN of a compound with moments on an open d shell can be several times too narrow."], "on_the_method": {"known_error": "We have no test on magnets or on bands as narrow as its electrons' and holes', whose masses depend strongly on the functional, and whose real carriers often hop as small polarons."}}, "run_times": {"this_property": ["r²SCAN single point with band energies, 5 runs (36 atoms, 90 k-points, spin-polarised): from 37 s (bands at 38 k-points) to 2.1 min (bands at 320 k-points) on 16 vCPUs (AMD EPYC), summing to 7.8 min.", "BoltzTraP2, band interpolation and Boltzmann transport (36 atoms, 24 bands, 521 irreducible k-points): 7 s on 4 vCPUs (AMD EPYC).", "Together these used 2.1 vCPU-hours."]}}